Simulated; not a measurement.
{"formula": "VMnFe", "space_group": "P3m1", "property": "relaxed structure and formation energy", "method": {"name": "r²SCAN", "program": "dft", "known_error": "On magnetic metals in our tests, it missed measured formation enthalpies by 0.08 eV per atom and volumes by 2% on average. Its competing phases and elements may have used any of our builds. Put on one zero, their energies agreed within 0.13 meV per atom in nine of ten, but about one magnetic run in fifty ended in another state."}, "notes": ["A learned potential took the relaxation's first steps, and DFT finished it. No distortion of lower symmetry was looked for, except any that an order of spins or orbitals brings, so the crystal may be unstable against one.", "The hull is built from a list of measured and predicted phases of these elements, in the same method. Most of those were relaxed by a learned potential and then loosely by DFT, which in a few left the potential's cell as it was.", "In our tests the cohesive energies of 22 transition metals missed by 0.4 eV per atom on average, and a compound carries its elements' errors in proportion.", "The states at the Fermi level are averaged over about 0.1 eV.", "A label such as V1 counts that element's sites, in the structure's order.", "The formation energy is relative to bcc V, antiferromagnetic δ-Mn (lower in r²SCAN than its usual form) and ferromagnetic bcc Fe.", "Our list of phases has no other structure of this formula, so none was compared.", "r²SCAN puts the magnetic metals Cr, Fe and Co too low in energy beside many of their compounds, so one that has been made can seem unstable, most of all where that element is among its competing phases. In our tests, the formation energies of CoSb, Co₂P, Zr₂Co, HfCo₂, FeGe, FeSi and Cr₃Si lay about 0.1 to 0.2 eV per atom above measured ones, but those of Pt's alloys with Cr or Fe (CrPt₃, FePt, FePt₃ and Fe₃Pt) lay about as far below.", "r²SCAN can give a metal moments that are too large, or that the real one lacks, and can choose the wrong order.", "r²SCAN's large moments on V made several metals' volumes over 5% too large in our tests."], "values": {"formation_energy_eV_per_atom": -0.118, "energy_above_hull_meV_per_atom": 42, "cohesive_energy_eV_per_atom": 4.31, "band_gap_eV": 0.0, "states_at_fermi_level_per_eV_per_atom": 0.41, "unenhanced_sommerfeld_coefficient_mJ_per_K2_per_mol_of_atoms": 0.97, "density_g_per_cm3": 7.17, "volume_Å3_per_atom": 12.49, "magnetic_order": "ferrimagnetic", "kind_of_order_is_decided_in_this_method": true, "net_moment_μB_per_formula_unit": 2.71, "dimensions_of_bonding": 3, "is_polar": true, "nearest_neighbours_Å": {"V–Fe": 2.47, "V–Mn": 2.5, "Fe–Fe": 2.52, "Mn–Fe": 2.53}, "neighbours": {"V1": "5 Mn (1 at 2.50, 3 at 2.56 and 1 at 2.57 Å), 6 Fe (3 at 2.51 and 3 at 2.87 Å) and 3 V at 2.99 Å", "V2": "5 Fe (1 at 2.47, 1 at 2.60 and 3 at 2.91 Å), 6 Mn (3 at 2.50 and 3 at 2.54 Å) and 3 V at 2.99 Å", "Mn1": "5 V (4 at 2.50 and 1 at 2.57 Å), 6 Fe (3 at 2.55 and 3 at 2.93 Å) and 3 Mn at 2.89 Å", "Mn2": "5 Fe (1 at 2.53, 1 at 2.54 and 3 at 2.94 Å), 6 V (3 at 2.54 and 3 at 2.56 Å) and 3 Mn at 2.89 Å", "Fe1": "5 V (1 at 2.47, 3 at 2.51 and 1 at 2.60 Å), 3 Fe at 2.52 Å and 6 Mn (3 at 2.93 and 3 at 2.94 Å)", "Fe2": "3 Fe at 2.52 Å, 5 Mn (1 at 2.53, 1 at 2.54 and 3 at 2.55 Å) and 6 V (3 at 2.87 and 3 at 2.91 Å)"}, "lowest_mixture_of_other_formulas": [{"formula": "VMn", "space_group": "Pm-3m", "share_of_atoms": 0.476, "formation_energy_eV_per_atom": -0.224, "structure_is_from": "the Materials Project"}, {"formula": "VFe7", "space_group": "I4/mmm", "share_of_atoms": 0.381, "formation_energy_eV_per_atom": -0.08, "structure_is_from": "our own calculations"}, {"formula": "VMn2", "space_group": "I4/mmm", "share_of_atoms": 0.143, "formation_energy_eV_per_atom": -0.161, "structure_is_by_analogy": true}], "energy_above_that_mixture_meV_per_atom": 42}, "structure": {"cell": {"a": 4.131, "c": 5.072}, "sites": [["V", "1a", 0, 0, 0], ["V", "1b", "1/3", "2/3", 0.3561], ["Mn", "1a", 0, 0, 0.507], ["Mn", "1c", "2/3", "1/3", 0.1838], ["Fe", "1b", "1/3", "2/3", 0.8441], ["Fe", "1c", "2/3", "1/3", 0.6854]], "relaxed_in": "r²SCAN", "before_relaxation": {"source": "a calculated one from the Alexandria database", "space_group": "P3m1", "cell": {"a": 4.05, "c": 4.97}, "sites": [["V", "1a", 0, 0, 0], ["V", "1b", "1/3", "2/3", 0.3526], ["Mn", "1a", 0, 0, 0.4963], ["Mn", "1c", "2/3", "1/3", 0.1761], ["Fe", "1b", "1/3", "2/3", 0.848], ["Fe", "1c", "2/3", "1/3", 0.6761]]}}, "run_times": {"relaxation_and_ground_state": ["The learned potential PET-OMat, first guess at the structure, which DFT may not use (6 atoms): 8 s on 4 vCPUs (AMD EPYC).", "r²SCAN single point, 3 runs (6 atoms, spin-polarised): from 23 s (144 k-points) to 58 s (800 k-points, light settings) on 4 vCPUs (AMD EPYC), summing to 2.3 min.", "r²SCAN relaxation, 2 runs (spin-polarised): 12 s (6 atoms, 486 k-points, 7 steps) and 50 s (12 atoms, 252 k-points, 10 steps) on 16 vCPUs (AMD EPYC).", "r²SCAN single point, 30 runs (6 atoms): from 11 s (800 k-points, light settings) to 34 s (800 k-points, spin-polarised, light settings) on 4 vCPUs (AMD EPYC), summing to 11 min.", "r²SCAN single point, 24 runs (12 atoms, spin-polarised): from 9 s to 35 s (both of those: 400 k-points, light settings) on 16 vCPUs (AMD EPYC), summing to 6.9 min.", "r²SCAN single point with band energies (6 atoms, 1,152 k-points, bands at 330 k-points, spin-polarised): 15 s on 16 vCPUs (AMD EPYC).", "Together these used 3.1 vCPU-hours."]}}